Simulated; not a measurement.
{"material": "amorphous Si₅₅Ca₂₀Zr₁₇B₈ oxide", "nominal_atomic_percent": {"B": 2.9, "Ca": 7.25, "O": 63.77, "Si": 19.93, "Zr": 6.16}, "how_its_cells_were_made": "The learned potential PET-MAD-S 1.6 cooled 6 melts of about 100 atoms (starting temperature 3800 to 4400 K) at 100 to 120 K/ps, with its pressure corrected to DFT's, to 45% of their starting temperature, and then to 300 K in a few ps. VASP, in r²SCAN+rVV10 without spin, then relaxed each glass's atoms and volume at 0 K. Springs kept the hot anions from pairing. So fast a quench leaves more disorder than a real glass has, and the composition may really crystallise or unmix.", "cell": "Number 3 of 6. One cell's values scatter about the glass's.", "atoms_in_the_cell": {"B": 2, "Ca": 8, "O": 63, "Si": 20, "Zr": 6}, "structure": {"method": "A learned potential's quench, last relaxed in r²SCAN+rVV10 by our DFT code.", "cubic_cell_side_angstrom": 11.08, "positions_angstrom": {"B": [[5.99, 6.74, 10.49], [10.65, 0.12, 3.09]], "Ca": [[10.93, 4.77, 6.19], [8.41, 10.15, 2.24], [2.07, 1.37, 7.51], [7.42, 8.85, 5.28], [8.86, 5.4, 10.97], [1.54, 7.23, 4.32], [1.85, 9.77, 1.76], [5.62, 0.87, 6.83]], "O": [[10.85, 5.57, 1.48], [2.2, 8.79, 10.55], [10.23, 3.67, 3.11], [1.09, 5.43, 8.75], [4.23, 3.95, 3.5], [10.71, 10.4, 2.02], [4.69, 5.18, 5.89], [0.4, 8.74, 5.61], [4.46, 7.86, 0.93], [2.35, 0.89, 0.37], [10.67, 5.97, 4.16], [7.76, 3.85, 9.83], [8.26, 8.19, 3.3], [2.51, 9.87, 6.82], [2.83, 7.34, 8.46], [6.66, 9.03, 1.39], [9.31, 9.75, 6.64], [8.93, 3.17, 0.95], [4.2, 10.26, 0.55], [6.47, 9.78, 7.23], [6.77, 1.33, 8.79], [5.85, 8.14, 10.03], [10.52, 2.54, 5.35], [7.06, 6.46, 6.18], [6.67, 4.42, 4.41], [0.75, 0.27, 5.84], [6.83, 10.59, 4.03], [0.07, 8.37, 8.17], [5.8, 6.86, 4.0], [6.25, 10.38, 10.28], [8.03, 1.56, 2.86], [7.01, 6.51, 0.28], [8.5, 5.63, 2.36], [7.17, 1.34, 0.46], [10.52, 3.82, 10.03], [0.41, 11.02, 8.81], [3.45, 4.77, 8.0], [2.18, 9.67, 4.08], [7.8, 1.35, 5.66], [9.54, 7.14, 6.45], [5.01, 5.93, 10.1], [0.69, 3.11, 7.73], [9.39, 1.36, 7.95], [1.31, 7.67, 2.07], [4.76, 1.48, 10.51], [7.98, 7.22, 8.53], [5.79, 1.94, 4.16], [9.69, 11.01, 4.08], [3.93, 2.49, 6.73], [1.97, 3.08, 10.03], [1.67, 3.25, 4.04], [1.75, 6.05, 6.28], [2.06, 5.79, 0.23], [0.41, 2.56, 0.97], [8.95, 10.18, 9.42], [3.19, 10.98, 9.12], [6.4, 3.4, 2.01], [2.16, 5.42, 2.79], [9.87, 1.24, 10.5], [6.06, 3.68, 7.46], [0.4, 1.23, 3.19], [8.84, 4.83, 7.36], [2.83, 3.16, 1.56]], "Si": [[7.61, 2.43, 1.55], [8.33, 6.35, 7.22], [0.14, 2.66, 3.89], [6.01, 5.73, 5.14], [4.51, 3.97, 7.03], [1.3, 6.17, 1.58], [1.55, 9.97, 5.5], [10.37, 8.52, 6.78], [10.0, 5.28, 2.9], [1.92, 2.45, 0.45], [3.63, 0.31, 10.6], [7.17, 1.04, 4.19], [5.43, 9.13, 0.35], [2.33, 5.94, 7.75], [0.84, 3.87, 9.11], [10.18, 2.65, 0.05], [2.72, 3.91, 2.99], [6.27, 0.94, 10.25], [5.75, 3.43, 3.51], [9.95, 0.34, 9.14]], "Zr": [[1.76, 9.34, 8.71], [9.83, 0.69, 5.98], [3.33, 7.05, 10.53], [7.84, 3.11, 8.18], [7.32, 9.19, 8.81], [7.02, 7.14, 2.36]]}}, "density": {"method": "The volume that VASP's r²SCAN+rVV10 gave after the learned potential's quench.", "known_error": "It was 4% from the measured density (root mean square) in 45 oxide glasses and dense films.", "g_per_cm3": 3.0}, "thermal_conductivity": {"method": "Calculated by the harmonic theory of Allen and Feldman, in r²SCAN+rVV10 without spin, by our plane-wave PAW DFT code. That relaxed the cell's atoms again at its volume, to 0.003 eV/Å, and found its force constants by perturbation theory, at 500 eV and Γ. They were interpolated to 4×4×4 wavevectors, with the long-ranged forces of the Born charges. A mode's diffusivity sums its couplings to the others by the heat flux, and we gave that sum's delta function a Gaussian's standard deviation of 1.4 meV, which is four spacings of the lower half of the modes. The modes have Bose–Einstein statistics, and the structure is frozen at every temperature. Anharmonicity, the long free paths of sound waves, any electrons' heat and a film's interfaces are left out.", "known_error": "It usually reads low, and it failed its check on films. For about 55 bulk oxide glasses at room temperature, it gave a median 0.8 of the measured value, and 0.65 to 1.1 for eight in ten. About a quarter of those were measured as diffusivities, which we multiplied by our own heat capacities. For 19 oxide and nitride films the median was 0.8 too, but that range was 0.5 to 1.6, and it predicted the changes between one laboratory's films no better than assuming none. In–Zn and In–Ga–Zn oxides read 0.45 to 0.75, and no oxide of Hf or Zr could be checked. Other temperatures are nearly unchecked, and the cold values can be much lower still, as Si₃N₄'s was at 100 K.", "at_300_k_w_per_m_k": 0.73, "along_x_y_and_z_at_300_k_w_per_m_k": [0.735, 0.751, 0.703], "by_temperature_w_per_m_k": {"100 K": 0.393, "150 K": 0.529, "200 K": 0.619, "250 K": 0.683, "300 K": 0.73, "400 K": 0.793, "500 K": 0.833, "600 K": 0.858}}, "dielectric_response": {"method": "Perturbation theory in r²SCAN+rVV10 by our DFT code, on a shifted 2×2×2 mesh, with the ions' part from the harmonic modes at Γ. One soft mode can dominate that part in a cell.", "known_error": "These weren't themselves checked against measurements. In 356 oxide cells both constants were a median 2% above those of a method in VASP, whose static constant erred by about 25% against measured oxides. That one was 1.6 to 1.8 times too high for five of nine films with much La or Zr, and only 0.4 to 0.6 of the four highest measured constants, those of Nb₂O₅, SrTa₂O₆, LaLuO₃ and a bismuth borate.", "electronic_dielectric_constant": 2.72, "static_dielectric_constant": 7.72, "mean_born_charges_e": {"B": 2.15, "Ca": 2.41, "O": -1.82, "Si": 3.26, "Zr": 4.32}}, "run_times": ["r²SCAN+rVV10 relaxation, perturbation theory with a field and Allen–Feldman sums in our DFT code (99 atoms): 394 s on 16 vCPUs (AMD EPYC)."]}